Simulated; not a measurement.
{"series": "Crystals of Al with 3 ligands bound by 1 Br, 1 ligand bound by 1 N", "what_changes": "the ligands, or the crystal's form", "about": "These values are gathered from the members' own records, and the series may have further members that aren't given here. A pair of members is compared in the methods that have both. The methods disagree on it if two put it in opposite orders, each by more than any stated margin, and it's otherwise too close to tell if one is within that margin. Signs are counted likewise. A percentage is null where the mean size is within the margin. Agreement between methods doesn't show that they're right.", "quantities": [{"quantity": "the static energy of sublimation, in kJ/mol", "methods_and_checks": ["Plane-wave PAW DFT in VASP 6.6.1, at 520 eV, without spin–orbit coupling. rev-vdW-DF2 relaxed the crystal, with its cell and in its starting symmetry unless a mode at Γ proved clearly unstable, and the free molecule. r²SCAN-D4, r²SCAN+rVV10 and, in all but the dearest crystals, PBE0-D4 are single points on those structures. The compound is taken to stay this crystal and to evaporate whole: melting, other crystal forms, the loss of a ligand and decomposition weren't calculated, so a value doesn't show that it can be sublimed. In a check against measurements, rev-vdW-DF2 met our marks for enthalpies and temperatures, but missed our mark for changes between like compounds. They're mostly halides, carbonyls, cyclopentadienyls and β-diketonates, with no amide or alkoxide. Some vibrations, single points and gases' shapes were redone after its first scores. On 69 measured crystals the enthalpy's mean error was 13% in rev-vdW-DF2, 13% in r²SCAN-D4, 19% in r²SCAN+rVV10 and 11% in PBE0-D4, with biases of +8%, +3%, +17% and +3%. Part of that is the measurements', as two of one compound differ by 13% on average, in the 39 that have several. In rev-vdW-DF2 the change between 92 like pairs was off by 14 kJ/mol (81% of its mean size), with the right sign in 40 of the 53 changes of 10 kJ/mol or more. On 29, the kelvins at which a measured pressure is reached were off by 8%, 12%, 8% and 12%, in that order of methods, and the pressures by a mean 1.0, 1.6, 1.0 and 1.7 powers of ten. For the 16 metal-organics, hypothetical packings included, log10 of the calculated pressure over the measured one averaged +1.2, +1.9, +0.1 and +2.4, and 9 M(acac)3's entropies of sublimation were 12 to 20% too high, which r²SCAN+rVV10's high enthalpies offset. Hypothetical packings were off by 24% in 25 enthalpies and 15% in 6 temperatures, in rev-vdW-DF2. The worst temperature, ZrBr4's, was off by -44%."], "members": [{"member": "Al(py)Br3 (py is c1ccncc1) in P2_1/c, COD 4330869", "rev-vdW-DF2": 117.4, "r²SCAN-D4": 108.6, "r²SCAN+rVV10": 117.2, "PBE0-D4": 119.4}, {"member": "Al(C6H15N)Br3 (C6H15N is CCN(CC)CC) in Pna2_1, COD 4330867", "rev-vdW-DF2": 118.3, "r²SCAN-D4": 102.1, "r²SCAN+rVV10": 116.1, "PBE0-D4": 106.2}], "agreement": {"margin": 2.0, "all methods": {"on_each_member's_sign": {"agree": 2, "disagree": 0}, "on_each_pair's_order": {"agree": 0, "disagree": 0, "too_close_to_tell": 1}}, "r²SCAN-D4 against rev-vdW-DF2": {"on_each_member's_sign": {"agree": 2, "disagree": 0}, "on_each_pair's_order": {"agree": 0, "disagree": 0, "too_close_to_tell": 1}, "mean_difference": -12.5, "mean_absolute_difference_as_percent_of_the_mean_size": 10.6, "mean_absolute_difference_in_changes_between_members_as_percent_of_their_mean_size": null}, "r²SCAN+rVV10 against rev-vdW-DF2": {"on_each_member's_sign": {"agree": 2, "disagree": 0}, "on_each_pair's_order": {"agree": 0, "disagree": 0, "too_close_to_tell": 1}, "mean_difference": -1.2, "mean_absolute_difference_as_percent_of_the_mean_size": 1.0, "mean_absolute_difference_in_changes_between_members_as_percent_of_their_mean_size": null}, "PBE0-D4 against rev-vdW-DF2": {"on_each_member's_sign": {"agree": 2, "disagree": 0}, "on_each_pair's_order": {"agree": 0, "disagree": 0, "too_close_to_tell": 1}, "mean_difference": -5.05, "mean_absolute_difference_as_percent_of_the_mean_size": 6.0, "mean_absolute_difference_in_changes_between_members_as_percent_of_their_mean_size": null}}}]}